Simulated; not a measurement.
{"formula": "NiP", "space_group": "Pbca", "property": "Seebeck coefficient against doping and temperature", "of": {"carriers": "electrons"}, "method": {"name": "Boltzmann equation at a constant relaxation time, on r²SCAN's bands with spin–orbit coupling", "program": "The DFT code and BoltzTraP2 26.3.1", "known_error": "In our tests on six undoped semimetals at 300 K, it had the wrong sign in four, and missed the measured coefficients by 9 to 177 μV/K. In later tests with the DFT code on ScAs and WSi₂, whose bands overlap by over 1 eV, it had the right signs, and missed their small coefficients by up to 7 μV/K. Our only test on a doped crystal whose bands overlap by over 0.1 eV in r²SCAN was Cu₃SbSe₄, which is really a semiconductor, and there it missed measured coefficients by up to 340 μV/K."}, "notes": ["BoltzTraP2 interpolated the bands from 797 k-points that symmetry leaves distinct, and misses further points near the edges by about 5 meV.", "Each mass is that of one parabolic band with as many electrons and the same conductivity or Seebeck coefficient. Those are of the electrons alone, and count the undoped crystal's own among them.", "The values without an axis are for grains of all orientations side by side.", "While one sign of carrier conducts, the coefficient depends on how the relaxation time changes with energy, and not on its length. The second set of values has scattering in proportion to the density of states, which in doped crystals missed measurements by more, nearly always falling short, and sometimes had the wrong sign. Among undoped semimetals it had the measured sign in CoSi, NbP, NbAs, TaAs and ScAs, but on r²SCAN's bands not in Fe₂VAl.", "Doping only moves the Fermi level in the static crystal's bands, which is crude at 10²¹ per cm³. Phonon drag and polarons are left out, and whether the crystal can be so doped or so heated isn't calculated."], "caution": "Some of these results are doubtful; see the notes after them.", "values": {"net_doping_per_cm3": [1e+18, 1e+19, 1e+20, 1e+21], "seebeck_coefficient_microvolt_per_K": {"300 K": [-4, -4, -5, -8], "600 K": [-9, -9, -9, -15], "900 K": [-12, -12, -13, -18]}, "seebeck_coefficient_with_scattering_by_density_of_states_microvolt_per_K": {"300 K": [-18, -18, -17, -12], "600 K": [-29, -29, -29, -27], "900 K": [-32, -32, -32, -31]}, "seebeck_coefficient_by_axis_microvolt_per_K": {"a": {"300 K": [-21, -21, -20, -20], "600 K": [-39, -39, -39, -38], "900 K": [-53, -53, -53, -52]}, "b": {"300 K": [-1, -1, -1, -8], "600 K": [2, 2, 1, -8], "900 K": [8, 8, 7, -2]}, "c": {"300 K": [9, 9, 9, 10], "600 K": [9, 9, 9, 8], "900 K": [6, 6, 6, 4]}}, "conductivity_over_relaxation_time_1e18_per_ohm_m_s": {"300 K": [130, 130, 130, 140], "600 K": [140, 140, 140, 140], "900 K": [140, 140, 140, 150]}, "conductivity_over_relaxation_time_by_axis_1e18_per_ohm_m_s": {"a": {"300 K": [120, 120, 130, 140], "600 K": [130, 130, 130, 140], "900 K": [140, 140, 140, 150]}, "b": {"300 K": [160, 160, 160, 160], "600 K": [170, 170, 170, 170], "900 K": [190, 190, 190, 190]}, "c": {"300 K": [110, 110, 110, 100], "600 K": [110, 110, 110, 100], "900 K": [110, 110, 110, 110]}}, "undoped_seebeck_coefficient_microvolt_per_K": {"300 K": -4, "600 K": -9, "900 K": -12}, "undoped_seebeck_coefficient_with_scattering_by_density_of_states_microvolt_per_K": {"300 K": -18, "600 K": -29, "900 K": -32}, "undoped_seebeck_coefficient_by_axis_microvolt_per_K": {"a": {"300 K": -21, "600 K": -39, "900 K": -53}, "b": {"300 K": -1, "600 K": 2, "900 K": 8}, "c": {"300 K": 9, "600 K": 9, "900 K": 6}}, "undoped_conductivity_over_relaxation_time_1e18_per_ohm_m_s": {"300 K": 130, "600 K": 140, "900 K": 140}, "undoped_conductivity_over_relaxation_time_by_axis_1e18_per_ohm_m_s": {"a": {"300 K": 120, "600 K": 130, "900 K": 140}, "b": {"300 K": 160, "600 K": 170, "900 K": 190}, "c": {"300 K": 110, "600 K": 110, "900 K": 110}}, "undoped_carriers_of_each_sign_per_cm3": {"300 K": 1.4e+21, "600 K": 1.6e+21, "900 K": 1.9e+21}, "fermi_level_above_the_conduction_band_bottom_eV": {"300 K": [0.24, 0.24, 0.24, 0.28], "600 K": [0.25, 0.25, 0.25, 0.29], "900 K": [0.25, 0.25, 0.26, 0.29]}, "conductivity_mass_in_electron_masses": {"300 K": [0.53, 0.53, 0.53, 0.56], "600 K": [0.57, 0.57, 0.57, 0.6], "900 K": [0.63, 0.63, 0.63, 0.66]}, "seebeck_mass_in_electron_masses": {"300 K": [1.7, 1.7, 1.7, 1.8], "600 K": [1.8, 1.8, 1.8, 1.8], "900 K": [1.7, 1.7, 1.7, 1.7]}, "highest_power_factor_over_relaxation_time_1e10_W_per_m_K2_s": {"300 K": 0.79, "600 K": 3.0, "900 K": 4.7}, "doping_at_that_power_factor_per_cm3": {"300 K": 1e+21, "600 K": 1e+21, "900 K": 1e+21}, "seebeck_coefficient_at_that_power_factor_microvolt_per_K": {"300 K": -8, "600 K": -15, "900 K": -18}, "overlap_of_these_bands_eV": 0.57}, "structure": {"cell": {"a": 4.851, "b": 6.873, "c": 5.997}, "sites": [["Ni", "8c", 0.0151, 0.1021, 0.1935], ["P", "8c", 0.1743, 0.1124, 0.5567]], "relaxed_in": "r²SCAN", "starting_structure": "a measured one from the Crystallography Open Database"}, "ground_state": {"method": "r²SCAN", "program": "dft", "energy_above_hull_meV_per_atom": 17, "magnetic_order": "none"}, "notes_on_the_results": {"notes": ["The undoped crystal's own electrons and holes change the coefficient by 10 μV/K or more up to 10²¹ per cm³ at 300 K, up to 10²¹ at 600 K and up to 10²¹ at 900 K, and the second set's often at heavier doping and lower temperature too. Those values hang on the overlap, and on giving electrons and holes the same relaxation time. r²SCAN can close a real gap. HSE06 gives these bands no gap.", "The bands have an overlap of 0.57 eV, against an overlap of 0.56 eV without spin–orbit coupling. A narrow gap or an overlap can change much with the method, and these results with it.", "Within 0.3 eV of their bottom, the conduction bands have minima at a point near k = (0.22, 0.38, 0.17) (8 valleys) and at the zone-boundary point k = (0, 0, 0.5) (one valley, shared by 2 bands, 0.29 eV higher). Here k is in the reciprocal axes of the conventional cell. Valleys with a barrier of under 15 meV between them count as one.", "If the real crystal has a gap, even HSE06 may leave it too narrow or closed, since the structure was relaxed without one, which can move the bonds that set it.", "The undoped values hang on the overlap, and the coefficient above all on the assumption that electrons and holes have the same relaxation time.", "The highest power factor is sought among the dopings of 10¹⁷ to 10²¹ per cm³ that give the coefficient the carriers' own sign, and leave the Fermi level within 0.5 eV of the overlap. At 300, 600 and 900 K it is still rising at one of those limits. At 300, 600 and 900 K its coefficient is under 100 μV/K in size, so the carriers' own conduction of heat would leave a poor thermoelectric."]}, "run_times": {"this_property": ["r²SCAN+SOC single point with band energies, 7 runs (16 atoms, 240 k-points): from 39 s (bands at 45 k-points) to 70 s (bands at 131 k-points) on 16 vCPUs (AMD EPYC), summing to 6.8 min.", "BoltzTraP2, band interpolation and Boltzmann transport (16 atoms, 19 bands, 797 irreducible k-points): 30 s on 4 vCPUs (AMD EPYC).", "BoltzTraP2, band interpolation and search for valleys (16 atoms, 19 bands, 797 irreducible k-points): 20 s on 4 vCPUs (AMD EPYC).", "Together these used 1.9 vCPU-hours."]}}